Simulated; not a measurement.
{"formula": "C20H16N2O8", "space_group": "P-1", "property": "spin–orbit splittings at the band edges", "method": {"name": "r²SCAN with spin–orbit coupling", "program": "dft", "known_error": "In our tests on 11 semiconductors with no atom heavier than tellurium, r²SCAN's split-off energies were typically 5% under the measured ones (in Carrier and Wei, arXiv:cond-mat/0403409), while its gaps are usually too narrow, and its spin splittings have had only one test against measurement (Sakano et al., arXiv:1205.3005)."}, "notes": ["The bands, and so the gap, were made self-consistent with spin–orbit coupling, with no atom moved.", "The crystal has an inversion, which with time reversal keeps every level twofold, so no band's spins are split.", "Coordinates of k are in the reciprocal axes of the conventional cell.", "The remaining notes are on the crystal's structure and ground state.", "In a crystal of molecules, the gap in r²SCAN+rVV10 was typically 35 to 45% narrower than by G₀W₀ in our tests."], "structure": {"cell": {"a": 5.381, "b": 6.59, "c": 12.665, "alpha": 95.35, "beta": 98.98, "gamma": 101.59}, "sites": [["C", "2i", 0.012, 0.1942, 0.0852], ["C", "2i", 0.0459, 0.0696, 0.1608], ["C", "2i", 0.0924, 0.4657, 0.6914], ["C", "2i", 0.1102, 0.1478, 0.5857], ["C", "2i", 0.1241, 0.8425, 0.4844], ["C", "2i", 0.1432, 0.5283, 0.3753], ["C", "2i", 0.2165, 0.3076, 0.6733], ["C", "2i", 0.2287, 0.3258, 0.0488], ["C", "2i", 0.2484, 0.6772, 0.4617], ["C", "2i", 0.2975, 0.0275, 0.2102], ["H", "2i", 0.1229, 1.0192, 0.8141], ["H", "2i", 0.1808, 0.8022, 0.9542], ["H", "2i", 0.1747, 0.5886, 0.7578], ["H", "2i", 0.2378, 0.4022, 0.3568], ["H", "2i", 0.3282, 0.4662, 0.9314], ["H", "2i", 0.3935, 0.2997, 0.7254], ["H", "2i", 0.4266, 0.6736, 0.5141], ["H", "2i", 0.5146, 0.0429, 0.3513], ["O", "2i", 0.1712, 0.375, 0.9514], ["O", "2i", 0.3492, 0.0825, 0.316], ["O", "2i", 0.4441, 0.3851, 0.1061], ["O", "2i", 0.4295, 0.9408, 0.1597], ["N", "2i", 0.2273, 0.9897, 0.5685]], "relaxed_in": "r²SCAN+rVV10", "starting_structure": "a measured one from the Crystallography Open Database"}, "values": {"r²SCAN_gap_without_the_coupling_eV": 2.04, "r²SCAN_gap_with_the_coupling_eV": 2.04, "valence_top_at": "zone-boundary point k = (0.5, −0.5, 0)", "conduction_bottom_at": "zone-boundary point k = (0, 0, 0.5)", "valence_spin_splitting_meV": 0, "valence_spin_splitting_coefficient_α_eV_Å": 0, "conduction_spin_splitting_meV": 0, "conduction_spin_splitting_coefficient_α_eV_Å": 0}, "ground_state": {"method": "r²SCAN+rVV10", "program": "dft", "energy_above_hull_meV_per_atom": 232, "magnetic_order": "none"}, "notes_on_the_results": {"notes": ["Without the coupling, neither edge is a threefold level that lies clear of the other bands, so no split-off energy is given.", "The remaining notes are on the crystal's structure and ground state.", "Its volume ends 7% smaller than in the measured structure from which it began. The calculation leaves out thermal and zero-point expansion."]}, "run_times": {"this_property": ["r²SCAN single point, 2 runs (46 atoms): 5 s (24 k-points) and 18 s (105 k-points) on 16 vCPUs (AMD EPYC).", "r²SCAN single point with band energies, 2 runs (46 atoms, 24 k-points): 13 s (bands at 36 k-points) and 23 s (bands at 108 k-points) on 16 vCPUs.", "r²SCAN+SOC single point with band energies (46 atoms, 24 k-points, with a search for the band edges over many further k-points): 18 s on 16 vCPUs (AMD EPYC).", "Together these used 21 vCPU-minutes."]}}